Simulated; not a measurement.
{"formula": "C12H18CuN4O4", "space_group": "P2_1", "property": "magnetic ground state among collinear orders", "method": {"name": "r²SCAN+rVV10", "program": "dft", "known_error": "On insulators without a U in our tests, it told rightly whether a magnet has a net moment or is an antiferromagnet in 124 of 135, missed measured ordered moments by 0.4 μB on average, and gave an order to 9 of 22 that really have none. Its competing phases and elements may have used any of our builds. Put on one zero, their energies agreed within 0.13 meV per atom in nine of ten, but about one magnetic run in fifty ended in another state."}, "notes": ["The moments are spins alone, and a site's is that within a sphere whose radius is about 0.4 of its atom's shortest bond.", "A label such as N2 counts that element's sites, in the structure's order.", "r²SCAN binds monovalent Cu in oxides too weakly against divalent Cu and the metal, by about 0.1 eV for each Cu atom in our test against measurement. So it makes Cu₂O unstable against CuO and Cu, though the real one is stable.", "Without a U, the gap in r²SCAN+rVV10 of a compound with moments on an open d shell can be several times too narrow."], "caution": "Some of these results are doubtful; see the notes after them.", "structure": {"cell": {"a": 6.645, "b": 10.286, "c": 9.846, "beta": 102.84}, "sites": [["N", "2a", 0.0068, 0, 0.4155], ["N", "2a", 0.0692, 0.6258, 0.8509], ["N", "2a", 0.219, 0.9644, 0.0923], ["N", "2a", 0.2991, 0.8599, 0.3332], ["H", "2a", -0.0062, 0.0742, 0.4819], ["H", "2a", 0.0497, 0.3226, 0.4865], ["H", "2a", 0.0477, 0.7239, 0.8584], ["H", "2a", 0.1131, 0.6478, 0.0697], ["H", "2a", 0.173, 0.9086, 0.5965], ["H", "2a", 0.1935, 0.3994, 0.7439], ["H", "2a", 0.2562, 0.5213, 0.0188], ["H", "2a", 0.2407, 0.6924, 0.7114], ["H", "2a", 0.2256, 0.0916, 0.8076], ["H", "2a", 0.3023, 0.5203, 0.3686], ["H", "2a", 0.3197, 0.4752, 0.6247], ["H", "2a", 0.191, 0.4326, 0.2463], ["H", "2a", 0.2904, 0.2041, 0.0371], ["H", "2a", 0.3555, 0.2775, 0.3608], ["H", "2a", 0.387, 0.5976, 0.8469], ["H", "2a", 0.4146, 0.1585, 0.6297], ["H", "2a", 0.446, 0.8774, 0.9087], ["H", "2a", 0.5111, 0.1689, 0.4272], ["Cu", "2a", 0.1721, 0.0259, 0.2677], ["C", "2a", 0.0558, 0.9714, 0.9874], ["C", "2a", 0.0794, 0.8809, 0.4944], ["C", "2a", 0.1061, 0.5699, 0.9928], ["C", "2a", 0.1968, 0.487, 0.6816], ["C", "2a", 0.2135, 0.7963, 0.4222], ["C", "2a", 0.2367, 0.6059, 0.775], ["C", "2a", 0.3401, 0.1683, 0.8313], ["C", "2a", 0.3662, 0.8649, 0.1079], ["C", "2a", 0.3756, 0.2314, 0.9596], ["C", "2a", 0.4066, 0.8039, 0.2403], ["C", "2a", 0.4484, 0.2042, 0.7311], ["C", "2a", 0.4758, 0.8289, 0.009], ["O", "2a", 0.0234, 0.9049, 0.8774], ["O", "2a", 0.2338, 0.6773, 0.4537], ["O", "2a", 0.3144, 0.4375, 0.3235], ["O", "2a", 0.3736, 0.1824, 0.3691]], "relaxed_in": "r²SCAN+rVV10", "starting_structure": "a measured one from the Crystallography Open Database"}, "values": {"magnetic_order": "antiferromagnetic", "kind_of_order_is_decided_in_this_method": false, "net_moment_μB_per_formula_unit": 0.0, "site_moments_μB": {"N2": [0.03, -0.03], "N3": [0.06, -0.06], "N4": [0.06, -0.06], "Cu": [0.61, -0.61]}, "list_of_orders": [{"order": "spins opposed in all of the Cu–Cu pairs at 6.64 Å, all at 7.36 Å and all at 7.57 Å", "energy_meV_per_magnetic_atom": -0.3}, {"order": "spins opposed in all of the Cu–Cu pairs at 6.64 Å, none at 7.36 Å and all at 7.57 Å", "energy_meV_per_magnetic_atom": -0.3}, {"order": "the ground state's order (spins opposed in none of the Cu–Cu pairs at 6.64 Å, all at 7.36 Å and all at 7.57 Å)", "energy_meV_per_magnetic_atom": -0.3}, {"order": "spins opposed in none of the Cu–Cu pairs at 6.64 Å, none at 7.36 Å and all at 7.57 Å", "energy_meV_per_magnetic_atom": -0.2}, {"order": "parallel spins", "energy_meV_per_magnetic_atom": 0}]}, "ground_state": {"method": "r²SCAN+rVV10", "program": "dft", "energy_above_hull_meV_per_atom": 167}, "notes_on_the_results": {"notes": ["By their coarse meshes of k-points, the list's energies can be several meV off.", "The lowest orders that were compared lie within 1 meV per magnetic atom of each other, so in this method the crystal would order only below about 10 K, if at all, unless other pairs of spins couple more strongly.", "The magnetic order is undecided, since the lowest states are too close to rank with confidence. One of them has a net moment of 1.0 μB per formula unit, and the values are for another. Spins are parallel out to 6.64 Å, and opposed in all of the Cu–Cu pairs at 7.36 Å and in all at 7.57 Å. The spins form alternating (010) layers, 5.1 Å apart. With its spins parallel, the net moment is 1.00 μB per formula unit, which counts the spin outside the spheres too.", "This is the lowest state found from 11 collinear starts. The list's distances and energies, per Cu, are from rougher runs with fewer k-points, on the structure relaxed from parallel spins. With the full k-points, and relaxed only where that promised a gain, this state lies 0.3 meV per Cu below parallel spins. Relaxing this order promised next to no gain, so its structure is the one to which the parallel start relaxed. The order that is lowest in the list has no final run to set against this one, so the pattern of the opposed spins is in doubt. The gap depends on the order: in r²SCAN+rVV10 and on the same k-points, another state, with a net moment of 1.0 μB per formula unit, has a gap that is 0.11 eV narrower. The list leaves out further states, from −0.2 up."]}}